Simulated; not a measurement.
{"formula": "AgRh2Se4", "space_group": "Fd-3m", "property": "electric field gradients and quadrupole couplings", "method": {"name": "r²SCAN", "program": "dft", "known_error": "In our tests on 74 crystals, 83 quadrupole couplings of various elements lay typically 10% from the measured ones, and within 25% four times in five, though small ones can be far off."}, "notes": ["The gradients are for atoms at rest. Vzz is the tensor's principal value of largest size."], "caution": "Some of these results are doubtful; see the notes after them.", "values": {"sites": {"Ag": {"Vzz_1e21_V_per_m2": 0.0}, "Rh": {"Vzz_1e21_V_per_m2": -2.85, "asymmetry": 0.0, "Vzz_axis": "along ⟨111⟩"}, "Se": {"Vzz_1e21_V_per_m2": 1.06, "asymmetry": 0.0}}}, "structure": {"origin_choice": 2, "cell": {"a": 10.58}, "sites": [["Ag", "8a", 0.125, 0.125, 0.125], ["Rh", "16d", 0.5, 0.5, 0.5], ["Se", "32e", 0.2654, 0.2654, 0.2654]], "relaxed_in": "r²SCAN", "starting_structure": "a calculated one from the Open Quantum Materials Database"}, "ground_state": {"method": "r²SCAN", "program": "dft", "energy_above_hull_meV_per_atom": 6, "magnetic_order": "none"}, "notes_on_the_results": {"notes": ["Among the atoms of Rh, Vzz lies along 4 different directions.", "By Löwdin's projections, Rh's d orbitals hold 8.14 electrons, and dxy + dx²−y² − (dxz + dyz)/2 − dz² is +0.01, with z along the axis of Vzz. These counts move charge from anions to cations, so they compare only between sites with like neighbours, and to about 0.03 electron. A positive imbalance makes Vzz more positive, but uneven p orbitals, which aren't counted, often outweigh it.", "At Se, a coarser mesh of k-points may change the gradient by up to a quarter, or by 0.04 × 10²¹ V/m² where it is small."]}, "run_times": {"this_property": ["r²SCAN single point with electric field gradients, 2 runs (14 atoms): 8 s (7×7×7 k-mesh) and 12 s (9×9×9 k-mesh) on 4 vCPUs (AMD EPYC).", "r²SCAN single point (14 atoms, 7×7×7 k-mesh): 10 s on 4 vCPUs (AMD EPYC).", "Together these used 2.0 vCPU-minutes."]}}